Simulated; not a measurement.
{"formula": "CsBeUS4", "space_group": "P2_1/m", "property": "electric field gradients and quadrupole couplings", "method": {"name": "r²SCAN+rVV10", "program": "dft", "known_error": "In our tests on 74 crystals, none a known magnet or with a U, 83 quadrupole couplings lay typically 10% from the measured ones, but small ones can be far off, and in four salts with nearly degenerate d orbitals Fe's Mössbauer splittings were mostly 1.6 to 3 times too large."}, "notes": ["The gradients are for atoms at rest. Vzz is the tensor's principal value of largest size. A coupling is the size of eQVzz/h, for the isotope's tabulated quadrupole moment Q (Stone, IAEA, INDC(NDS)-0833, 2021). A site's number counts its element's sites in the structure's order.", "Spin–orbit coupling is left out, which can move the gradients at and beside U. In our tests it moved some heavy elements' by next to nothing, and Bi's in Bi₂Se₃ by over half.", "The gradients are those of the magnetic state, whose order, uneven filling of the orbitals or slight distortion can give a site a gradient or an asymmetry that the structure's symmetry forbids. Where it makes a site's atoms differ, the largest is given. An NQR line leaves out the hyperfine field of that order, which would split it.", "The remaining notes are on the crystal's structure and ground state.", "A partly filled 5f shell has several states in r²SCAN, and a calculation can end in one that is up to 0.1 eV per atom above the lowest, with another gap and another ranking of the magnetic orders.", "The ground state's moments on uranium are the spins alone, without the orbital moments that spin–orbit coupling brings. The real moments on uranium, and their order, may be quite different, or they may vanish.", "r²SCAN puts the filled 5f levels of uranium too high and the empty ones too low, so the real gap may be much wider than r²SCAN's.", "The ground state's two gaps alone don't show whether spin–orbit coupling has inverted the bands.", "r²SCAN+rVV10 can choose the wrong magnetic order, or give one to a crystal that really has none."], "caution": "Some of these results are doubtful; see the notes after them.", "values": {"sites": {"Cs": {"Vzz_1e21_V_per_m2": 6.94, "asymmetry": 0.85, "isotope": "133Cs", "quadrupole_coupling_size_MHz": 0.575, "highest_NQR_line_MHz": 0.114}, "Be": {"Vzz_1e21_V_per_m2": -0.086, "asymmetry": 0.41, "isotope": "9Be", "quadrupole_coupling_size_MHz": 0.111, "highest_NQR_line_MHz": 0.057}, "U": {"Vzz_1e21_V_per_m2": null}, "S1": {"Vzz_1e21_V_per_m2": -2.83, "asymmetry": 0.75, "Vzz_axis": "at 76° to its shortest bond (to Be)", "isotope": "33S", "quadrupole_coupling_size_MHz": 4.76, "highest_NQR_line_MHz": 2.59}, "S2": {"Vzz_1e21_V_per_m2": 3.24, "asymmetry": 0.19, "Vzz_axis": "towards a neighbouring Be", "isotope": "33S", "quadrupole_coupling_size_MHz": 5.44, "highest_NQR_line_MHz": 2.74}, "S3": {"Vzz_1e21_V_per_m2": 2.77, "asymmetry": 0.55, "isotope": "33S", "quadrupole_coupling_size_MHz": 4.66, "highest_NQR_line_MHz": 2.44}}}, "structure": {"cell": {"a": 6.091, "b": 6.349, "c": 9.208, "beta": 107.97}, "sites": [["Cs", "2e", 0.2022, 0.25, 0.4477], ["Be", "2e", 0.1302, 0.25, 0.8431], ["U", "2e", 0.6896, 0.25, 0.9484], ["S", "2e", 0.1329, 0.25, 0.0703], ["S", "2e", 0.7926, 0.25, 0.698], ["S", "4f", 0.3294, 0.5041, 0.8096]], "relaxed_in": "r²SCAN+rVV10", "starting_structure": "a calculated one from the Alexandria database"}, "ground_state": {"method": "r²SCAN+rVV10", "program": "dft", "energy_above_hull_meV_per_atom": 45, "magnetic_order": "antiferromagnetic"}, "notes_on_the_results": {"notes": ["In 10²¹ V/m², Vzz comes out as +42.1 (asymmetry 0.37) at U. That isn't given as a value, since the f shell may be partly filled, and this calculation can't be relied on for which of its orbitals are filled.", "By Löwdin's projections, S1's p orbital along the axis of Vzz holds 1.48 electrons, and the two across it 1.47 each on average; S2's p orbital along the axis of Vzz holds 1.44 electrons, and the two across it 1.52 each on average; S3's p orbital along the axis of Vzz holds 1.41 electrons, and the two across it 1.52 each on average. These counts move charge from anions to cations, so they compare only between sites with like neighbours, and to about 0.03 electron. In our tests an imbalance of under 0.2 electron followed the gradient poorly.", "Where the asymmetry is near 1, Vzz's sign and axis say little."]}, "run_times": {"this_property": ["r²SCAN+rVV10 single point with electric field gradients (28 atoms, 60 k-points, spin-polarised): 4.0 min on 16 vCPUs (Intel Xeon).", "r²SCAN+rVV10 single point (28 atoms, 60 k-points, spin-polarised): 91 s on 16 vCPUs (AMD EPYC).", "Together these used 89 vCPU-minutes."]}}